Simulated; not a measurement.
{"material": "amorphous B₀.₉Ga₀.₁O₁.₅ on GaN", "family": "amorphous insulators on GaN and silicon carbide", "design": {"channel": "GaN", "host": "B", "guest": "Ga", "share": 0.1, "nitrogen": 0}, "what": "one periodic stack of amorphous B₀.₉Ga₀.₁O₁.₅ and GaN(0001), with two interfaces", "formula": "Ga125B49H18N120O90", "method": "Quenched from the melt with the learned potential PET-MAD, and partly relaxed in r²SCAN with the channel's inner planes held. The barriers use this stack's line-up, HSE06 edges for the channel, and dielectric-dependent PBE0 edges for the vibrating glass. The channel is two mirrored halves, whose backs are capped with hydrogen and face each other across a gap.", "check_against_measurements": {"summary": "Barriers for holes were compared with 18 photoemission values from three groups, mostly of simple oxides on GaN. A change of insulator within one group's values was 0.63 eV off, against 1.03 eV for predicting no change, but among the metal oxides alone it was hardly better than predicting no change. Barriers for electrons failed the same check (1.6 eV off, no better than no change), and oxynitrides, the interface's own dipole and the other properties are unchecked.", "properties": {"barrier for holes": {"bar": "missed, with an error in a change of 0.63 eV, where 0.5 was allowed and predicting no change gives 1.03", "least_change_taken_as_resolved": "0.65 eV"}}, "failed": {"barrier for electrons": "an error in a change of 1.63 eV, against a bar of 0.50 and 1.60 for predicting no change"}}, "known_limit": "Against 12 measured cases on GaN and SiC, ten of this method's conduction edges were within about 0.8 eV, as often high as low. MgO's was about 3 eV too low, and that of an oxide of Al and Ti 1.5 eV too high. So a change in the barrier for electrons between insulators was no better than predicting none.", "caveats": ["By our own rule, a cell is partly crystallised if its cations' strongest Bragg peak is over half a perfect crystal's. Glassy ones have 0.15 to 0.4 of it, and some lie between.", "The hybrid's gaps of these glasses can miss those of real films by about 2 eV either way. Silica's is 9.9 eV against a measured 8.9 (Afanas'ev and Stesmans, 2000), and MgO's barriers on GaN are 2.3 eV for holes and 0.1 for electrons, against a measured 1.2 and 2.8 (Supardan and colleagues, 2019)."], "quench_ps": 14.1, "partly_crystallised": false, "strongest_bragg_peak_of_the_cations": 0.157, "barriers_ev": {"electrons": 4.48, "holes": 1.822}, "r2scan_gap_at_one_k_point_ev": 1.589, "largest_force_left_ev_angstrom": 0.209, "structure_from_learned_potential": {"lattice_angstrom": [[9.567, 5.524, 0.0], [-9.567, 5.524, 0.0], [0.0, 0.0, 48.563]], "sites_fractional": [["Ga", 0.0062, 0.4981, 0.5761], ["Ga", 0.1624, 0.8258, 0.5773], ["Ga", 0.9902, 0.9891, 0.5766], ["Ga", 0.1649, 0.3281, 0.5776], ["Ga", 0.3322, 0.6645, 0.5761], ["Ga", 0.3268, 0.1594, 0.5783], ["Ga", 0.4991, 0.4983, 0.5764], ["Ga", 0.6653, 0.831, 0.5787], ["Ga", 0.5036, 0.003, 0.5772], ["Ga", 0.6707, 0.3313, 0.5741], ["Ga", 0.8302, 0.6582, 0.5782], ["Ga", 0.8349, 0.1646, 0.577], ["N", 0.1692, 0.6647, 0.5632], ["N", 0.3307, 0.9951, 0.5653], ["N", 0.1607, 0.1579, 0.5649], ["N", 0.3332, 0.4968, 0.5638], ["N", 0.4986, 0.8339, 0.5646], ["N", 0.498, 0.3299, 0.5657], ["N", 0.6667, 0.6645, 0.5649], ["N", 0.827, 0.9957, 0.5638], ["N", 0.67, 0.1655, 0.563], ["N", 0.8391, 0.497, 0.5634], ["N", 0.9963, 0.8244, 0.5641], ["N", 0.0004, 0.3308, 0.5638], ["Ga", 0.1673, 0.6667, 0.5235], ["Ga", 0.3329, 0.999, 0.5247], ["Ga", 0.1656, 0.1654, 0.5245], ["Ga", 0.3329, 0.4995, 0.5239], ["Ga", 0.5002, 0.8338, 0.5244], ["Ga", 0.499, 0.3328, 0.5243], ["Ga", 0.6674, 0.6672, 0.5245], ["Ga", 0.832, 0.9993, 0.5241], ["Ga", 0.6675, 0.1659, 0.5235], ["Ga", 0.835, 0.5006, 0.5236], ["Ga", 0.9995, 0.8318, 0.5242], ["Ga", 0.9999, 0.333, 0.524], ["N", 0.0, 0.5, 0.5111], ["N", 0.1667, 0.8333, 0.5111], ["N", 0.0, 0.0, 0.5111], ["N", 0.1667, 0.3333, 0.5111], ["N", 0.3333, 0.6667, 0.5111], ["N", 0.3333, 0.1667, 0.5111], ["N", 0.5, 0.5, 0.5111], ["N", 0.6667, 0.8333, 0.5111], ["N", 0.5, 0.0, 0.5111], ["N", 0.6667, 0.3333, 0.5111], ["N", 0.8333, 0.6667, 0.5111], ["N", 0.8333, 0.1667, 0.5111], ["Ga", 0.0, 0.5, 0.4708], ["Ga", 0.1667, 0.8333, 0.4708], ["Ga", 0.0, 0.0, 0.4708], ["Ga", 0.1667, 0.3333, 0.4708], ["Ga", 0.3333, 0.6667, 0.4708], ["Ga", 0.3333, 0.1667, 0.4708], ["Ga", 0.5, 0.5, 0.4708], ["Ga", 0.6667, 0.8333, 0.4708], ["Ga", 0.5, 0.0, 0.4708], ["Ga", 0.6667, 0.3333, 0.4708], ["Ga", 0.8333, 0.6667, 0.4708], ["Ga", 0.8333, 0.1667, 0.4708], ["N", 0.1667, 0.6667, 0.4576], ["N", 0.3333, 1.0, 0.4576], ["N", 0.1667, 0.1667, 0.4576], ["N", 0.3333, 0.5, 0.4576], ["N", 0.5, 0.8333, 0.4576], ["N", 0.5, 0.3333, 0.4576], ["N", 0.6667, 0.6667, 0.4576], ["N", 0.8333, 1.0, 0.4576], ["N", 0.6667, 0.1667, 0.4576], ["N", 0.8333, 0.5, 0.4576], ["N", 0.0, 0.8333, 0.4576], ["N", 1.0, 0.3333, 0.4576], ["Ga", 0.1667, 0.6667, 0.4173], ["Ga", 0.3333, 1.0, 0.4173], ["Ga", 0.1667, 0.1667, 0.4173], ["Ga", 0.3333, 0.5, 0.4173], ["Ga", 0.5, 0.8333, 0.4173], ["Ga", 0.5, 0.3333, 0.4173], ["Ga", 0.6667, 0.6667, 0.4173], ["Ga", 0.8333, 1.0, 0.4173], ["Ga", 0.6667, 0.1667, 0.4173], ["Ga", 0.8333, 0.5, 0.4173], ["Ga", 0.0, 0.8333, 0.4173], ["Ga", 1.0, 0.3333, 0.4173], ["N", 0.0, 0.5, 0.4041], ["N", 0.1667, 0.8333, 0.4041], ["N", 0.0, 0.0, 0.4041], ["N", 0.1667, 0.3333, 0.4041], ["N", 0.3333, 0.6667, 0.4041], ["N", 0.3333, 0.1667, 0.4041], ["N", 0.5, 0.5, 0.4041], ["N", 0.6667, 0.8333, 0.4041], ["N", 0.5, 0.0, 0.4041], ["N", 0.6667, 0.3333, 0.4041], ["N", 0.8333, 0.6667, 0.4041], ["N", 0.8333, 0.1667, 0.4041], ["Ga", 0.0, 0.5, 0.3638], ["Ga", 0.1667, 0.8333, 0.3638], ["Ga", 0.0, 0.0, 0.3638], ["Ga", 0.1667, 0.3333, 0.3638], ["Ga", 0.3333, 0.6667, 0.3638], ["Ga", 0.3333, 0.1667, 0.3638], ["Ga", 0.5, 0.5, 0.3638], ["Ga", 0.6667, 0.8333, 0.3638], ["Ga", 0.5, 0.0, 0.3638], ["Ga", 0.6667, 0.3333, 0.3638], ["Ga", 0.8333, 0.6667, 0.3638], ["Ga", 0.8333, 0.1667, 0.3638], ["N", 0.1667, 0.6667, 0.3507], ["N", 0.3333, 1.0, 0.3507], ["N", 0.1667, 0.1667, 0.3507], ["N", 0.3333, 0.5, 0.3507], ["N", 0.5, 0.8333, 0.3507], ["N", 0.5, 0.3333, 0.3507], ["N", 0.6667, 0.6667, 0.3507], ["N", 0.8333, 1.0, 0.3507], ["N", 0.6667, 0.1667, 0.3507], ["N", 0.8333, 0.5, 0.3507], ["N", 0.0, 0.8333, 0.3507], ["N", 1.0, 0.3333, 0.3507], ["H", 0.3333, 1.0, 0.3296], ["H", 0.1667, 0.1667, 0.3296], ["H", 0.3333, 0.5, 0.3296], ["H", 0.5, 0.8333, 0.3296], ["H", 0.6667, 0.6667, 0.3296], ["H", 0.6667, 0.1667, 0.3296], ["H", 0.8333, 0.5, 0.3296], ["H", 0.0, 0.8333, 0.3296], ["H", 1.0, 0.3333, 0.3296], ["Ga", 0.9969, 0.5024, 0.9995], ["Ga", 0.1696, 0.8338, 0.0071], ["Ga", 0.9993, 0.9976, 0.0], ["Ga", 0.1672, 0.3347, 0.0001], ["Ga", 0.3416, 0.6688, 0.9983], ["Ga", 0.3356, 0.1734, 0.9987], ["Ga", 0.4997, 0.4957, 0.9993], ["Ga", 0.6606, 0.8307, 0.9979], ["Ga", 0.5028, 0.0029, 0.9998], ["Ga", 0.6637, 0.3296, 0.0001], ["Ga", 0.8361, 0.6677, 0.0013], ["Ga", 0.8344, 0.1687, 0.0042], ["N", 0.1702, 0.6655, 0.0125], ["N", 0.3339, 0.0041, 0.0126], ["N", 0.1631, 0.1646, 0.0129], ["N", 0.3341, 0.5001, 0.0132], ["N", 0.5007, 0.8373, 0.0136], ["N", 0.5015, 0.3318, 0.0143], ["N", 0.6683, 0.667, 0.0121], ["N", 0.8312, 0.9985, 0.012], ["N", 0.6691, 0.1665, 0.0148], ["N", 0.8305, 0.4995, 0.0133], ["N", 0.0019, 0.8332, 0.0146], ["N", 0.9995, 0.3376, 0.0129], ["Ga", 0.1679, 0.6647, 0.0537], ["Ga", 0.3357, 0.0031, 0.0538], ["Ga", 0.1668, 0.1666, 0.053], ["Ga", 0.3341, 0.5003, 0.053], ["Ga", 0.5002, 0.8339, 0.0531], ["Ga", 0.5004, 0.3335, 0.0535], ["Ga", 0.666, 0.6662, 0.0528], ["Ga", 0.8322, 0.9985, 0.0533], ["Ga", 0.6664, 0.1668, 0.0543], ["Ga", 0.8323, 0.4993, 0.0534], ["Ga", 0.999, 0.8333, 0.0547], ["Ga", 0.0009, 0.3345, 0.0537], ["N", 0.0, 0.5, 0.0667], ["N", 0.1667, 0.8333, 0.0667], ["N", 0.0, 0.0, 0.0667], ["N", 0.1667, 0.3333, 0.0667], ["N", 0.3333, 0.6667, 0.0667], ["N", 0.3333, 0.1667, 0.0667], ["N", 0.5, 0.5, 0.0667], ["N", 0.6667, 0.8333, 0.0667], ["N", 0.5, 0.0, 0.0667], ["N", 0.6667, 0.3333, 0.0667], ["N", 0.8333, 0.6667, 0.0667], ["N", 0.8333, 0.1667, 0.0667], ["Ga", 0.0, 0.5, 0.107], ["Ga", 0.1667, 0.8333, 0.107], ["Ga", 0.0, 0.0, 0.107], ["Ga", 0.1667, 0.3333, 0.107], ["Ga", 0.3333, 0.6667, 0.107], ["Ga", 0.3333, 0.1667, 0.107], ["Ga", 0.5, 0.5, 0.107], ["Ga", 0.6667, 0.8333, 0.107], ["Ga", 0.5, 0.0, 0.107], ["Ga", 0.6667, 0.3333, 0.107], ["Ga", 0.8333, 0.6667, 0.107], ["Ga", 0.8333, 0.1667, 0.107], ["N", 0.1667, 0.6667, 0.1201], ["N", 0.3333, 1.0, 0.1201], ["N", 0.1667, 0.1667, 0.1201], ["N", 0.3333, 0.5, 0.1201], ["N", 0.5, 0.8333, 0.1201], ["N", 0.5, 0.3333, 0.1201], ["N", 0.6667, 0.6667, 0.1201], ["N", 0.8333, 1.0, 0.1201], ["N", 0.6667, 0.1667, 0.1201], ["N", 0.8333, 0.5, 0.1201], ["N", 0.0, 0.8333, 0.1201], ["N", 1.0, 0.3333, 0.1201], ["Ga", 0.1667, 0.6667, 0.1604], ["Ga", 0.3333, 1.0, 0.1604], ["Ga", 0.1667, 0.1667, 0.1604], ["Ga", 0.3333, 0.5, 0.1604], ["Ga", 0.5, 0.8333, 0.1604], ["Ga", 0.5, 0.3333, 0.1604], ["Ga", 0.6667, 0.6667, 0.1604], ["Ga", 0.8333, 1.0, 0.1604], ["Ga", 0.6667, 0.1667, 0.1604], ["Ga", 0.8333, 0.5, 0.1604], ["Ga", 0.0, 0.8333, 0.1604], ["Ga", 1.0, 0.3333, 0.1604], ["N", 0.0, 0.5, 0.1736], ["N", 0.1667, 0.8333, 0.1736], ["N", 0.0, 0.0, 0.1736], ["N", 0.1667, 0.3333, 0.1736], ["N", 0.3333, 0.6667, 0.1736], ["N", 0.3333, 0.1667, 0.1736], ["N", 0.5, 0.5, 0.1736], ["N", 0.6667, 0.8333, 0.1736], ["N", 0.5, 0.0, 0.1736], ["N", 0.6667, 0.3333, 0.1736], ["N", 0.8333, 0.6667, 0.1736], ["N", 0.8333, 0.1667, 0.1736], ["Ga", 0.0, 0.5, 0.2139], ["Ga", 0.1667, 0.8333, 0.2139], ["Ga", 0.0, 0.0, 0.2139], ["Ga", 0.1667, 0.3333, 0.2139], ["Ga", 0.3333, 0.6667, 0.2139], ["Ga", 0.3333, 0.1667, 0.2139], ["Ga", 0.5, 0.5, 0.2139], ["Ga", 0.6667, 0.8333, 0.2139], ["Ga", 0.5, 0.0, 0.2139], ["Ga", 0.6667, 0.3333, 0.2139], ["Ga", 0.8333, 0.6667, 0.2139], ["Ga", 0.8333, 0.1667, 0.2139], ["N", 0.1667, 0.6667, 0.2271], ["N", 0.3333, 1.0, 0.2271], ["N", 0.1667, 0.1667, 0.2271], ["N", 0.3333, 0.5, 0.2271], ["N", 0.5, 0.8333, 0.2271], ["N", 0.5, 0.3333, 0.2271], ["N", 0.6667, 0.6667, 0.2271], ["N", 0.8333, 1.0, 0.2271], ["N", 0.6667, 0.1667, 0.2271], ["N", 0.8333, 0.5, 0.2271], ["N", 0.0, 0.8333, 0.2271], ["N", 1.0, 0.3333, 0.2271], ["H", 0.3333, 1.0, 0.2481], ["H", 0.1667, 0.1667, 0.2481], ["H", 0.3333, 0.5, 0.2481], ["H", 0.5, 0.8333, 0.2481], ["H", 0.6667, 0.6667, 0.2481], ["H", 0.6667, 0.1667, 0.2481], ["H", 0.8333, 0.5, 0.2481], ["H", 0.0, 0.8333, 0.2481], ["H", 1.0, 0.3333, 0.2481], ["B", 0.7887, 0.2238, 0.8756], ["O", 0.6169, 0.2522, 0.7558], ["O", 0.1561, 0.337, 0.9634], ["O", 0.0554, 0.5291, 0.6147], ["B", 0.5787, 0.7304, 0.7116], ["B", 0.1041, 0.6621, 0.627], ["O", 0.1182, 0.2679, 0.9172], ["O", 0.5281, 0.5871, 0.7709], ["B", 0.3994, 0.2183, 0.6368], ["O", 0.8671, 0.2221, 0.8974], ["B", 0.2516, 0.3163, 0.9081], ["O", 0.6449, 0.654, 0.8929], ["B", 0.1616, 0.3825, 0.7742], ["O", 0.1651, 0.9017, 0.7369], ["O", 0.9191, 0.8007, 0.783], ["O", 0.2314, 0.9741, 0.8062], ["O", 0.1174, 0.2493, 0.6907], ["O", 0.4783, 0.7711, 0.7696], ["O", 0.1633, 0.8591, 0.6762], ["O", 0.5211, 0.0466, 0.9638], ["B", 0.6738, 0.6105, 0.8684], ["B", 0.829, 0.2041, 0.9243], ["B", 0.2574, 0.3894, 0.6864], ["B", 0.3933, 0.3375, 0.9507], ["Ga", 0.3534, 0.9929, 0.7413], ["O", 0.664, 0.4595, 0.6936], ["O", 0.9103, 0.9089, 0.6097], ["O", 0.9879, 0.7436, 0.8803], ["O", 0.0447, 0.9203, 0.8445], ["O", 0.3426, 0.6416, 0.6158], ["O", 0.9039, 0.7021, 0.9626], ["O", 0.6581, 0.8759, 0.8501], ["O", 0.5954, 0.7826, 0.6143], ["O", 0.8794, 0.1866, 0.6993], ["O", 0.9834, 0.8764, 0.6529], ["B", 0.7285, 0.404, 0.6783], ["O", 0.6059, 0.7614, 0.807], ["O", 0.2273, 0.2148, 0.8247], ["B", 0.6438, 0.7689, 0.834], ["O", 0.6929, 0.1564, 0.9303], ["B", 0.6241, 0.5547, 0.6865], ["O", 0.4062, 0.3372, 0.6471], ["O", 0.9343, 0.0612, 0.6469], ["O", 0.6789, 0.6729, 0.8436], ["O", 0.2608, 0.6692, 0.7457], ["O", 0.748, 0.6166, 0.7552], ["B", 0.3433, 0.4576, 0.8662], ["O", 0.0553, 0.4966, 0.7237], ["O", 0.0764, 0.052, 0.7203], ["Ga", 0.4035, 0.4688, 0.7386], ["O", 0.4539, 0.8878, 0.7289], ["B", 0.4317, 0.0042, 0.8504], ["O", 0.4094, 0.1717, 0.7309], ["O", 0.3653, 0.3456, 0.9232], ["O", 0.2336, 0.3736, 0.7528], ["O", 0.0169, 0.7024, 0.8338], ["O", 0.9796, 0.2855, 0.6556], ["B", 0.7553, 0.334, 0.7619], ["O", 0.748, 0.1188, 0.8564], ["O", 0.1579, 0.3244, 0.6143], ["Ga", 0.1649, 0.4605, 0.6353], ["O", 0.4153, 0.5834, 0.8792], ["B", 0.5714, 0.1769, 0.6256], ["O", 0.5275, 0.4052, 0.7489], ["O", 0.0428, 0.3894, 0.7686], ["O", 0.2082, 0.7038, 0.7001], ["B", 0.254, 0.3467, 0.8215], ["O", 0.7814, 0.4623, 0.6531], ["B", 0.068, 0.2768, 0.9422], ["B", 0.5188, 0.6453, 0.8989], ["B", 0.624, 0.5275, 0.7701], ["O", 0.9648, 0.9471, 0.9638], ["O", 0.4798, 0.5317, 0.6169], ["B", 0.6378, 0.9846, 0.8566], ["O", 0.3596, 0.4022, 0.7023], ["O", 0.3464, 0.046, 0.8619], ["O", 0.1308, 0.6498, 0.6544], ["B", 0.5367, 0.7058, 0.7833], ["B", 0.0601, 0.9249, 0.7312], ["O", 0.4854, 0.462, 0.9629], ["B", 0.9236, 0.171, 0.636], ["B", 0.4078, 0.7463, 0.7444], ["O", 0.7215, 0.3851, 0.83], ["O", 0.6306, 0.7985, 0.9615], ["O", 0.402, 0.9775, 0.7754], ["O", 0.5817, 0.567, 0.6603], ["B", 0.9878, 0.4088, 0.7457], ["O", 0.6733, 0.3154, 0.6138], ["O", 0.1682, 0.0745, 0.6749], ["O", 0.6998, 0.5025, 0.87], ["Ga", 0.0459, 0.8317, 0.8076], ["B", 0.9398, 0.8361, 0.9492], ["B", 0.5785, 0.9484, 0.7146], ["O", 0.9566, 0.839, 0.9216], ["O", 0.3167, 0.145, 0.6158], ["B", 0.9399, 0.9487, 0.636], ["B", 0.1631, 0.7358, 0.677], ["B", 0.1031, 0.9329, 0.6676], ["O", 0.3763, 0.6881, 0.962], ["O", 0.256, 0.4772, 0.6678], ["B", 0.5174, 0.2751, 0.7447], ["O", 0.8531, 0.175, 0.6144], ["O", 0.5418, 0.0589, 0.6135], ["B", 0.3611, 0.9828, 0.8006], ["B", 0.7168, 0.4256, 0.804], ["O", 0.9239, 0.2255, 0.9454], ["O", 0.77, 0.5651, 0.6117], ["O", 0.3368, 0.2074, 0.9624], ["O", 0.6389, 0.8708, 0.7068], ["B", 0.9503, 0.6126, 0.949], ["O", 0.6336, 0.0838, 0.7071], ["Ga", 0.2286, 0.0718, 0.8404], ["O", 0.5004, 0.1902, 0.6474], ["O", 0.9618, 0.6264, 0.9213], ["B", 0.489, 0.4739, 0.6425], ["O", 0.9895, 0.5363, 0.9631], ["O", 0.1913, 0.38, 0.801], ["O", 0.1307, 0.7788, 0.6142], ["O", 0.6306, 0.4719, 0.7957], ["O", 0.34, 0.4575, 0.8381], ["O", 0.9243, 0.8213, 0.7346], ["O", 0.7626, 0.3317, 0.8743], ["B", 0.7571, 0.1954, 0.6991], ["B", 0.727, 0.408, 0.8574], ["O", 0.7573, 0.3061, 0.6874], ["B", 0.8641, 0.7428, 0.7582], ["O", 0.4476, 0.001, 0.8221], ["B", 0.1753, 0.6237, 0.7235], ["B", 0.1246, 0.119, 0.6967], ["B", 0.017, 0.7875, 0.8541], ["O", 0.6397, 0.6546, 0.7047], ["B", 0.5015, 0.7286, 0.949], ["B", 0.9869, 0.2397, 0.6819], ["B", 0.4773, 0.6635, 0.6176], ["B", 0.9658, 0.7364, 0.9074], ["O", 0.4532, 0.663, 0.7253], ["O", 0.4947, 0.7005, 0.9213], ["O", 0.8023, 0.4088, 0.7853], ["O", 0.8448, 0.334, 0.7425], ["O", 0.269, 0.3342, 0.8799], ["O", 0.5098, 0.9636, 0.8654], ["B", 0.6274, 0.1681, 0.9533], ["O", 0.6767, 0.2993, 0.964], ["B", 0.7448, 0.4545, 0.6267]]}, "structure_after_r2scan": {"lattice_angstrom": [[9.567, 5.524, 0.0], [-9.567, 5.524, 0.0], [0.0, 0.0, 48.563]], "sites_fractional": [["Ga", 0.0083, 0.5033, 0.5774], ["Ga", 0.1633, 0.8308, 0.5773], ["Ga", 0.9938, 0.9941, 0.5775], ["Ga", 0.1668, 0.332, 0.5783], ["Ga", 0.3337, 0.6686, 0.5757], ["Ga", 0.3311, 0.1672, 0.5788], ["Ga", 0.4996, 0.5006, 0.577], ["Ga", 0.666, 0.8348, 0.5781], ["Ga", 0.5047, 0.0053, 0.5773], ["Ga", 0.6711, 0.3327, 0.5747], ["Ga", 0.8288, 0.6578, 0.579], ["Ga", 0.8376, 0.1691, 0.5785], ["N", 0.1699, 0.6686, 0.5634], ["N", 0.3323, 0.0007, 0.5657], ["N", 0.1632, 0.1624, 0.5652], ["N", 0.3346, 0.4999, 0.564], ["N", 0.4997, 0.8371, 0.5641], ["N", 0.5014, 0.3347, 0.5651], ["N", 0.6675, 0.6667, 0.5651], ["N", 0.8297, 0.9998, 0.5645], ["N", 0.6723, 0.1681, 0.5633], ["N", 0.8399, 0.499, 0.5641], ["N", 0.9944, 0.8264, 0.5648], ["N", 0.0021, 0.3356, 0.5644], ["Ga", 0.167, 0.6669, 0.5237], ["Ga", 0.3332, 0.0001, 0.5249], ["Ga", 0.1659, 0.1661, 0.5248], ["Ga", 0.333, 0.4995, 0.5241], ["Ga", 0.5002, 0.8343, 0.5242], ["Ga", 0.4995, 0.3335, 0.5243], ["Ga", 0.6674, 0.6672, 0.5246], ["Ga", 0.8325, 0.0002, 0.5245], ["Ga", 0.6681, 0.1664, 0.5238], ["Ga", 0.8352, 0.5007, 0.524], ["Ga", 0.9988, 0.8321, 0.5246], ["Ga", 1.0, 0.3336, 0.5245], ["N", 0.0, 0.5, 0.5111], ["N", 0.1667, 0.8333, 0.5111], ["N", 0.0, 0.0, 0.5111], ["N", 0.1667, 0.3333, 0.5111], ["N", 0.3333, 0.6667, 0.5111], ["N", 0.3333, 0.1667, 0.5111], ["N", 0.5, 0.5, 0.5111], ["N", 0.6667, 0.8333, 0.5111], ["N", 0.5, 0.0, 0.5111], ["N", 0.6667, 0.3333, 0.5111], ["N", 0.8333, 0.6667, 0.5111], ["N", 0.8333, 0.1667, 0.5111], ["Ga", 0.0, 0.5, 0.4708], ["Ga", 0.1667, 0.8333, 0.4708], ["Ga", 0.0, 0.0, 0.4708], ["Ga", 0.1667, 0.3333, 0.4708], ["Ga", 0.3333, 0.6667, 0.4708], ["Ga", 0.3333, 0.1667, 0.4708], ["Ga", 0.5, 0.5, 0.4708], ["Ga", 0.6667, 0.8333, 0.4708], ["Ga", 0.5, 0.0, 0.4708], ["Ga", 0.6667, 0.3333, 0.4708], ["Ga", 0.8333, 0.6667, 0.4708], ["Ga", 0.8333, 0.1667, 0.4708], ["N", 0.1667, 0.6667, 0.4576], ["N", 0.3333, 1.0, 0.4576], ["N", 0.1667, 0.1667, 0.4576], ["N", 0.3333, 0.5, 0.4576], ["N", 0.5, 0.8333, 0.4576], ["N", 0.5, 0.3333, 0.4576], ["N", 0.6667, 0.6667, 0.4576], ["N", 0.8333, 1.0, 0.4576], ["N", 0.6667, 0.1667, 0.4576], ["N", 0.8333, 0.5, 0.4576], ["N", 0.0, 0.8333, 0.4576], ["N", 1.0, 0.3333, 0.4576], ["Ga", 0.1667, 0.6667, 0.4173], ["Ga", 0.3333, 1.0, 0.4173], ["Ga", 0.1667, 0.1667, 0.4173], ["Ga", 0.3333, 0.5, 0.4173], ["Ga", 0.5, 0.8333, 0.4173], ["Ga", 0.5, 0.3333, 0.4173], ["Ga", 0.6667, 0.6667, 0.4173], ["Ga", 0.8333, 1.0, 0.4173], ["Ga", 0.6667, 0.1667, 0.4173], ["Ga", 0.8333, 0.5, 0.4173], ["Ga", 0.0, 0.8333, 0.4173], ["Ga", 1.0, 0.3333, 0.4173], ["N", 0.0, 0.5, 0.4041], ["N", 0.1667, 0.8333, 0.4041], ["N", 0.0, 0.0, 0.4041], ["N", 0.1667, 0.3333, 0.4041], ["N", 0.3333, 0.6667, 0.4041], ["N", 0.3333, 0.1667, 0.4041], ["N", 0.5, 0.5, 0.4041], ["N", 0.6667, 0.8333, 0.4041], ["N", 0.5, 0.0, 0.4041], ["N", 0.6667, 0.3333, 0.4041], ["N", 0.8333, 0.6667, 0.4041], ["N", 0.8333, 0.1667, 0.4041], ["Ga", 0.0, 0.5, 0.3638], ["Ga", 0.1667, 0.8333, 0.3638], ["Ga", 0.0, 0.0, 0.3638], ["Ga", 0.1667, 0.3333, 0.3638], ["Ga", 0.3333, 0.6667, 0.3638], ["Ga", 0.3333, 0.1667, 0.3638], ["Ga", 0.5, 0.5, 0.3638], ["Ga", 0.6667, 0.8333, 0.3638], ["Ga", 0.5, 0.0, 0.3638], ["Ga", 0.6667, 0.3333, 0.3638], ["Ga", 0.8333, 0.6667, 0.3638], ["Ga", 0.8333, 0.1667, 0.3638], ["N", 0.1667, 0.6667, 0.3507], ["N", 0.3333, 1.0, 0.3507], ["N", 0.1667, 0.1667, 0.3507], ["N", 0.3333, 0.5, 0.3507], ["N", 0.5, 0.8333, 0.3507], ["N", 0.5, 0.3333, 0.3507], ["N", 0.6667, 0.6667, 0.3507], ["N", 0.8333, 1.0, 0.3507], ["N", 0.6667, 0.1667, 0.3507], ["N", 0.8333, 0.5, 0.3507], ["N", 0.0, 0.8333, 0.3507], ["N", 1.0, 0.3333, 0.3507], ["H", 0.3333, 1.0, 0.3296], ["H", 0.1667, 0.1667, 0.3296], ["H", 0.3333, 0.5, 0.3296], ["H", 0.5, 0.8333, 0.3296], ["H", 0.6667, 0.6667, 0.3296], ["H", 0.6667, 0.1667, 0.3296], ["H", 0.8333, 0.5, 0.3296], ["H", 0.0, 0.8333, 0.3296], ["H", 1.0, 0.3333, 0.3296], ["Ga", 0.9957, 0.5024, 0.999], ["Ga", 0.1683, 0.8328, 0.0071], ["Ga", 0.9968, 0.9971, 1.0], ["Ga", 0.166, 0.3333, 0.9995], ["Ga", 0.3382, 0.6685, 0.9992], ["Ga", 0.3335, 0.1699, 0.9997], ["Ga", 0.4959, 0.4918, 0.9978], ["Ga", 0.6573, 0.8284, 0.9979], ["Ga", 0.5018, 0.001, 0.9999], ["Ga", 0.662, 0.3273, 0.9997], ["Ga", 0.8356, 0.6671, 0.0004], ["Ga", 0.8335, 0.1683, 0.0033], ["N", 0.1672, 0.6643, 0.0131], ["N", 0.3335, 0.002, 0.0131], ["N", 0.1614, 0.1635, 0.0132], ["N", 0.3329, 0.4989, 0.0128], ["N", 0.4992, 0.8361, 0.0142], ["N", 0.5007, 0.3312, 0.0141], ["N", 0.6662, 0.6638, 0.0114], ["N", 0.8286, 0.9976, 0.012], ["N", 0.6686, 0.1657, 0.0147], ["N", 0.8289, 0.4986, 0.0129], ["N", 0.0004, 0.8325, 0.0144], ["N", 0.9988, 0.3374, 0.0125], ["Ga", 0.1674, 0.6645, 0.0537], ["Ga", 0.3356, 0.0026, 0.0538], ["Ga", 0.1663, 0.1665, 0.053], ["Ga", 0.334, 0.4999, 0.0527], ["Ga", 0.5002, 0.8339, 0.0533], ["Ga", 0.5006, 0.3339, 0.0533], ["Ga", 0.6656, 0.6655, 0.0523], ["Ga", 0.8316, 0.9987, 0.0531], ["Ga", 0.6665, 0.1668, 0.0541], ["Ga", 0.832, 0.4993, 0.053], ["Ga", 0.9986, 0.8332, 0.0545], ["Ga", 0.0007, 0.3345, 0.0533], ["N", 0.0, 0.5, 0.0667], ["N", 0.1667, 0.8333, 0.0667], ["N", 0.0, 0.0, 0.0667], ["N", 0.1667, 0.3333, 0.0667], ["N", 0.3333, 0.6667, 0.0667], ["N", 0.3333, 0.1667, 0.0667], ["N", 0.5, 0.5, 0.0667], ["N", 0.6667, 0.8333, 0.0667], ["N", 0.5, 0.0, 0.0667], ["N", 0.6667, 0.3333, 0.0667], ["N", 0.8333, 0.6667, 0.0667], ["N", 0.8333, 0.1667, 0.0667], ["Ga", 0.0, 0.5, 0.107], ["Ga", 0.1667, 0.8333, 0.107], ["Ga", 0.0, 0.0, 0.107], ["Ga", 0.1667, 0.3333, 0.107], ["Ga", 0.3333, 0.6667, 0.107], ["Ga", 0.3333, 0.1667, 0.107], ["Ga", 0.5, 0.5, 0.107], ["Ga", 0.6667, 0.8333, 0.107], ["Ga", 0.5, 0.0, 0.107], ["Ga", 0.6667, 0.3333, 0.107], ["Ga", 0.8333, 0.6667, 0.107], ["Ga", 0.8333, 0.1667, 0.107], ["N", 0.1667, 0.6667, 0.1201], ["N", 0.3333, 1.0, 0.1201], ["N", 0.1667, 0.1667, 0.1201], ["N", 0.3333, 0.5, 0.1201], ["N", 0.5, 0.8333, 0.1201], ["N", 0.5, 0.3333, 0.1201], ["N", 0.6667, 0.6667, 0.1201], ["N", 0.8333, 1.0, 0.1201], ["N", 0.6667, 0.1667, 0.1201], ["N", 0.8333, 0.5, 0.1201], ["N", 0.0, 0.8333, 0.1201], ["N", 1.0, 0.3333, 0.1201], ["Ga", 0.1667, 0.6667, 0.1604], ["Ga", 0.3333, 1.0, 0.1604], ["Ga", 0.1667, 0.1667, 0.1604], ["Ga", 0.3333, 0.5, 0.1604], ["Ga", 0.5, 0.8333, 0.1604], ["Ga", 0.5, 0.3333, 0.1604], ["Ga", 0.6667, 0.6667, 0.1604], ["Ga", 0.8333, 1.0, 0.1604], ["Ga", 0.6667, 0.1667, 0.1604], ["Ga", 0.8333, 0.5, 0.1604], ["Ga", 0.0, 0.8333, 0.1604], ["Ga", 1.0, 0.3333, 0.1604], ["N", 0.0, 0.5, 0.1736], ["N", 0.1667, 0.8333, 0.1736], ["N", 0.0, 0.0, 0.1736], ["N", 0.1667, 0.3333, 0.1736], ["N", 0.3333, 0.6667, 0.1736], ["N", 0.3333, 0.1667, 0.1736], ["N", 0.5, 0.5, 0.1736], ["N", 0.6667, 0.8333, 0.1736], ["N", 0.5, 0.0, 0.1736], ["N", 0.6667, 0.3333, 0.1736], ["N", 0.8333, 0.6667, 0.1736], ["N", 0.8333, 0.1667, 0.1736], ["Ga", 0.0, 0.5, 0.2139], ["Ga", 0.1667, 0.8333, 0.2139], ["Ga", 0.0, 0.0, 0.2139], ["Ga", 0.1667, 0.3333, 0.2139], ["Ga", 0.3333, 0.6667, 0.2139], ["Ga", 0.3333, 0.1667, 0.2139], ["Ga", 0.5, 0.5, 0.2139], ["Ga", 0.6667, 0.8333, 0.2139], ["Ga", 0.5, 0.0, 0.2139], ["Ga", 0.6667, 0.3333, 0.2139], ["Ga", 0.8333, 0.6667, 0.2139], ["Ga", 0.8333, 0.1667, 0.2139], ["N", 0.1667, 0.6667, 0.2271], ["N", 0.3333, 1.0, 0.2271], ["N", 0.1667, 0.1667, 0.2271], ["N", 0.3333, 0.5, 0.2271], ["N", 0.5, 0.8333, 0.2271], ["N", 0.5, 0.3333, 0.2271], ["N", 0.6667, 0.6667, 0.2271], ["N", 0.8333, 1.0, 0.2271], ["N", 0.6667, 0.1667, 0.2271], ["N", 0.8333, 0.5, 0.2271], ["N", 0.0, 0.8333, 0.2271], ["N", 1.0, 0.3333, 0.2271], ["H", 0.3333, 1.0, 0.2481], ["H", 0.1667, 0.1667, 0.2481], ["H", 0.3333, 0.5, 0.2481], ["H", 0.5, 0.8333, 0.2481], ["H", 0.6667, 0.6667, 0.2481], ["H", 0.6667, 0.1667, 0.2481], ["H", 0.8333, 0.5, 0.2481], ["H", 0.0, 0.8333, 0.2481], ["H", 1.0, 0.3333, 0.2481], ["B", 0.8064, 0.3037, 0.8787], ["O", 0.6281, 0.319, 0.7576], ["O", 0.1541, 0.3202, 0.9629], ["O", 0.0607, 0.5486, 0.616], ["B", 0.5979, 0.8066, 0.7099], ["B", 0.1086, 0.6835, 0.6284], ["O", 0.1031, 0.2425, 0.917], ["O", 0.55, 0.6647, 0.7702], ["B", 0.4177, 0.2469, 0.638], ["O", 0.8823, 0.3018, 0.9015], ["B", 0.2349, 0.2818, 0.9079], ["O", 0.5999, 0.6939, 0.8854], ["B", 0.199, 0.4667, 0.7769], ["O", 0.1807, 0.9559, 0.7349], ["O", 0.933, 0.8786, 0.7843], ["O", 0.237, 0.0352, 0.8097], ["O", 0.1381, 0.2926, 0.6898], ["O", 0.5136, 0.8568, 0.7674], ["O", 0.1982, 0.9018, 0.6768], ["O", 0.5228, 0.0379, 0.9638], ["B", 0.6795, 0.6814, 0.8657], ["B", 0.8329, 0.2298, 0.9251], ["B", 0.2761, 0.437, 0.6865], ["B", 0.3799, 0.3144, 0.9504], ["Ga", 0.3662, 0.0591, 0.7423], ["O", 0.7134, 0.5566, 0.6926], ["O", 0.9376, 0.9414, 0.6125], ["O", 0.045, 0.7941, 0.8818], ["O", 0.058, 0.9738, 0.8496], ["O", 0.3471, 0.6533, 0.615], ["O", 0.9049, 0.7046, 0.9618], ["O", 0.6796, 0.958, 0.8492], ["O", 0.6001, 0.7925, 0.6138], ["O", 0.9181, 0.2715, 0.7034], ["O", 0.0112, 0.9143, 0.656], ["B", 0.7554, 0.4693, 0.6821], ["O", 0.6244, 0.8391, 0.8065], ["O", 0.2174, 0.261, 0.8226], ["B", 0.6689, 0.8523, 0.8331], ["O", 0.6928, 0.1531, 0.9298], ["B", 0.6502, 0.6307, 0.6852], ["O", 0.4553, 0.3715, 0.6512], ["O", 0.9479, 0.0885, 0.6496], ["O", 0.7122, 0.7613, 0.8425], ["O", 0.2878, 0.7515, 0.7475], ["O", 0.7668, 0.6734, 0.7593], ["B", 0.3224, 0.4407, 0.8716], ["O", 0.0544, 0.5795, 0.7372], ["O", 0.0813, 0.0967, 0.7193], ["Ga", 0.4232, 0.5453, 0.7388], ["O", 0.4752, 0.9658, 0.7278], ["B", 0.4466, 0.0788, 0.8512], ["O", 0.4208, 0.2387, 0.7327], ["O", 0.3471, 0.3086, 0.9228], ["O", 0.2494, 0.4683, 0.7514], ["O", 0.019, 0.7583, 0.8339], ["O", 0.9847, 0.312, 0.6561], ["B", 0.76, 0.3881, 0.7683], ["O", 0.7649, 0.1967, 0.8602], ["O", 0.1567, 0.3365, 0.6149], ["Ga", 0.1704, 0.479, 0.6346], ["O", 0.3591, 0.5334, 0.8928], ["B", 0.5647, 0.1743, 0.626], ["O", 0.5397, 0.4733, 0.7501], ["O", 0.0721, 0.4615, 0.7782], ["O", 0.1987, 0.7193, 0.7017], ["B", 0.275, 0.401, 0.8226], ["O", 0.7598, 0.4455, 0.6545], ["B", 0.0621, 0.2661, 0.942], ["B", 0.4807, 0.6526, 0.8999], ["B", 0.6346, 0.5924, 0.7718], ["O", 0.9499, 0.9429, 0.9644], ["O", 0.4827, 0.5415, 0.617], ["B", 0.6555, 0.0622, 0.8577], ["O", 0.3776, 0.4629, 0.7035], ["O", 0.3624, 0.1183, 0.8637], ["O", 0.1296, 0.6768, 0.656], ["B", 0.5626, 0.7862, 0.7821], ["B", 0.0708, 0.9734, 0.7309], ["O", 0.4657, 0.4439, 0.9619], ["B", 0.932, 0.1931, 0.6376], ["B", 0.4331, 0.8254, 0.7433], ["O", 0.683, 0.4323, 0.8351], ["O", 0.6137, 0.7905, 0.9621], ["O", 0.4012, 0.0374, 0.7769], ["O", 0.5853, 0.6148, 0.66], ["B", 0.0021, 0.4773, 0.757], ["O", 0.6651, 0.3157, 0.6142], ["O", 0.1977, 0.1171, 0.6766], ["O", 0.7351, 0.5964, 0.8713], ["Ga", 0.0505, 0.9001, 0.8105], ["B", 0.9338, 0.8374, 0.9488], ["B", 0.6041, 0.0284, 0.7147], ["O", 0.9532, 0.846, 0.9213], ["O", 0.3359, 0.2013, 0.6156], ["B", 0.9642, 0.9822, 0.6388], ["B", 0.1734, 0.7672, 0.6785], ["B", 0.1349, 0.9749, 0.6698], ["O", 0.3609, 0.6941, 0.9629], ["O", 0.2703, 0.5142, 0.666], ["B", 0.5289, 0.3423, 0.7465], ["O", 0.8571, 0.1883, 0.6158], ["O", 0.5403, 0.0584, 0.6136], ["B", 0.3658, 0.0487, 0.8025], ["B", 0.6991, 0.4772, 0.8085], ["O", 0.9227, 0.2313, 0.9458], ["O", 0.7693, 0.5675, 0.6133], ["O", 0.3324, 0.1881, 0.9632], ["O", 0.6607, 0.9485, 0.7062], ["B", 0.9647, 0.6258, 0.9482], ["O", 0.6694, 0.1677, 0.7095], ["Ga", 0.2332, 0.1404, 0.8453], ["O", 0.4901, 0.182, 0.6474], ["O", 0.0005, 0.6588, 0.9216], ["B", 0.5081, 0.5047, 0.6436], ["O", 0.9907, 0.5401, 0.9627], ["O", 0.2676, 0.473, 0.8005], ["O", 0.1379, 0.798, 0.6143], ["O", 0.6237, 0.5316, 0.7979], ["O", 0.3465, 0.484, 0.8451], ["O", 0.9377, 0.8695, 0.736], ["O", 0.7882, 0.4169, 0.8767], ["B", 0.7963, 0.2819, 0.7045], ["B", 0.7367, 0.4824, 0.8604], ["O", 0.8032, 0.4052, 0.699], ["B", 0.879, 0.804, 0.7607], ["O", 0.4615, 0.0776, 0.8229], ["B", 0.182, 0.686, 0.7295], ["B", 0.1426, 0.1629, 0.6963], ["B", 0.0395, 0.8404, 0.8563], ["O", 0.6606, 0.7339, 0.7017], ["B", 0.4853, 0.7386, 0.9493], ["B", 0.0069, 0.2893, 0.6834], ["B", 0.4813, 0.6743, 0.6173], ["B", 0.9963, 0.7649, 0.9074], ["O", 0.4725, 0.7379, 0.7237], ["O", 0.4816, 0.7304, 0.9213], ["O", 0.791, 0.4563, 0.7927], ["O", 0.8616, 0.3814, 0.7537], ["O", 0.2534, 0.2996, 0.8788], ["O", 0.5258, 0.0371, 0.8659], ["B", 0.6249, 0.1605, 0.9528], ["O", 0.6719, 0.2918, 0.9638], ["B", 0.7359, 0.4527, 0.6279]]}, "definitions": "The barrier for holes is the channel's valence edge less the insulator's, and that for electrons is the insulator's conduction edge less the channel's. By our own rule, the glass's valence edge passes over one filled level for every 20 anions, which in oxides usually puts it 0.2 to 0.7 eV under the highest, and with nitrogen can put it further. Its conduction edge passes over up to as many empty levels that are spread over fewer than ten atoms.", "run_times": ["r²SCAN and HSE06 on the channel's crystal (4 atoms): 11 s on 16 vCPUs (Intel Xeon).", "melt, quench and vibrations of the glass with PET-MAD, 6 runs (130 atoms): 2,469 to 3,295 s each on 4 vCPUs (AMD EPYC).", "r²SCAN relaxation of the glass in the DFT code, 6 runs (130 atoms): 175 to 1,091 s each on 16 vCPUs (AMD EPYC, Intel Xeon).", "levels of the glass in the DFT code, once with HSE06 and twice with dielectric-dependent PBE0, 6 runs (130 atoms): 273 to 951 s each on 16 vCPUs (AMD EPYC, Intel Xeon).", "melt and quench of the insulator on the channel with PET-MAD, 10 runs (312 atoms): 1,441 to 2,166 s each on 16 vCPUs (AMD EPYC).", "r²SCAN relaxation of the stack in the DFT code, 10 runs (402 atoms): 450 to 1,571 s each on 16 vCPUs (AMD EPYC, Intel Xeon)."]}